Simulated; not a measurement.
{"formula": "Ca2CeZrAs4", "space_group": "P2/m", "property": "relaxed structure and formation energy", "method": {"name": "r²SCAN", "program": "dft", "known_error": "On compounds other than oxides and halides in our tests, it missed measured formation enthalpies by 0.06 eV per atom and volumes by 1.6% on average. Its competing phases and elements may have used any of our builds. Put on one zero, their energies agreed within 0.13 meV per atom in nine of ten, but about one magnetic run in fifty ended in another state."}, "notes": ["A learned potential took the relaxation's first steps, and DFT finished it. No distortion of lower symmetry was looked for, except any that an order of spins or orbitals brings, so the crystal may be unstable against one.", "The hull is built from a list of measured and predicted phases of these elements, in the same method. Most of those were relaxed by a learned potential and then loosely by DFT, which in a few left the potential's cell as it was.", "In our tests the cohesive energies of 22 transition metals missed by 0.4 eV per atom on average, and a compound carries its elements' errors in proportion.", "A label such as Ca1 counts that element's sites, in the structure's order.", "Through its 6 As, Ca1 shares edges with 6 Ca, 4 Ce and 2 Zr, and corners with 6 Zr. Through its 6 As, Ca2 shares edges with 6 Ca, 2 Ce and 4 Zr, and corners with 6 Ce. Through its 6 As, Ce shares edges with 6 Ca, 2 Ce and 4 Zr, and corners with 6 Ca. Through its 6 As, Zr shares edges with 6 Ca, 4 Ce and 2 Zr, and corners with 6 Ca.", "Our list of phases has no other structure of this formula, so none was compared.", "r²SCAN leaves the 4f electron of trivalent Ce at the Fermi level, which can make an insulator a metal. A partly filled 4f shell has several states in r²SCAN, and a calculation can end in one that is up to 0.1 eV per atom above the lowest."], "caution": "Some of these results are doubtful; see the notes after them.", "structure": {"cell": {"a": 7.114, "b": 4.108, "c": 7.194, "beta": 109.05}, "sites": [["Ca", "1a", 0, 0, 0], ["Ca", "1e", 0.5, 0.5, 0], ["Ce", "1f", 0, 0.5, 0.5], ["Zr", "1g", 0.5, 0, 0.5], ["As", "2m", 0.2556, 0, 0.7316], ["As", "2n", 0.2674, 0.5, 0.2728]], "relaxed_in": "r²SCAN", "before_relaxation": {"source": "a calculated one from the Alexandria database", "space_group": "P2/m", "cell": {"a": 7.123, "b": 4.116, "c": 7.216, "beta": 109.06}, "sites": [["Ca", "1a", 0, 0, 0], ["Ca", "1e", 0.5, 0.5, 0], ["Ce", "1f", 0, 0.5, 0.5], ["Zr", "1g", 0.5, 0, 0.5], ["As", "2m", 0.2552, 0, 0.7316], ["As", "2n", 0.2665, 0.5, 0.2723]]}}, "values": {"formation_energy_eV_per_atom": -1.453, "energy_above_hull_meV_per_atom": 13, "cohesive_energy_eV_per_atom": 4.62, "band_gap_eV": 0.28, "gap_is_direct": true, "least_direct_gap_eV": 0.28, "density_g_per_cm3": 5.11, "volume_Å3_per_atom": 24.84, "magnetic_order": "none", "dimensions_of_bonding": 3, "is_polar": false, "nearest_neighbours_Å": {"Zr–As": 2.77, "Ce–As": 2.88, "Ca–As": 2.95}, "neighbours": {"Ca1": "6 As (4 at 3.04 and 2 at 3.05 Å) [CaAs₆ octahedron, angles 85 to 95°]", "Ca2": "6 As (2 at 2.95 and 4 at 2.96 Å) [CaAs₆ octahedron, angles 84 to 96°]", "Ce": "6 As at 2.88 Å [CeAs₆ octahedron, angles 85 to 95°]", "Zr": "6 As (2 at 2.77 and 4 at 2.80 Å) [ZrAs₆ octahedron, angles 86 to 94°]", "As1": "1 Zr at 2.77 Å, 2 Ce at 2.88 Å and 3 Ca (2 at 2.96 and 1 at 3.05 Å)", "As2": "2 Zr at 2.80 Å, 1 Ce at 2.88 Å and 3 Ca (1 at 2.95 and 2 at 3.04 Å)"}, "lowest_mixture_of_other_formulas": [{"formula": "CaZrAs2", "space_group": "R-3m", "share_of_atoms": 0.5, "formation_energy_eV_per_atom": -1.407, "structure_is_from": "Alexandria"}, {"formula": "CaCe5As6", "space_group": "C2/m", "share_of_atoms": 0.3, "formation_energy_eV_per_atom": -1.684, "structure_is_from": "Alexandria"}, {"formula": "CaAs", "space_group": "P-62m", "share_of_atoms": 0.2, "formation_energy_eV_per_atom": -1.288, "structure_is_from": "the Materials Project"}], "energy_above_that_mixture_meV_per_atom": 13}, "notes_on_the_results": {"notes": ["With a gap as narrow as this crystal's, r²SCAN can put the wrong valley lowest, as it does in Ge.", "The formation energy is relative to fcc Ca, fcc Ce, ω-Zr (lower in r²SCAN than its usual form) and black As (not its usual form).", "No lower state came from starting with parallel or opposed spins.", "The band gap is direct, at Γ.", "In r²SCAN, a gap as narrow as this crystal's is often half the real one, or less.", "Its Ce comes out tetravalent, with no moment, which is doubtful in a compound without N, O, F or Cl: in our tests Ce was trivalent in all 30 such compounds that had a gap and a measured structure, though most of their formulas ask for that. So the real crystal, if it exists, may have moments on Ce, and then a narrower gap or none, whatever the method's usual error."]}, "run_times": {"relaxation_and_ground_state": ["The learned potential PET-MAD, first guess at the structure, which DFT may not use (8 atoms): 15 s on 4 vCPUs (AMD EPYC).", "r²SCAN single point, 19 runs: from 4 s (8 atoms, 54 k-points, light settings) to 45 s (16 atoms, 36 k-points, spin-polarised, light settings) on 4 vCPUs, summing to 5.1 min.", "r²SCAN relaxation (8 atoms, 96 k-points, 4 steps): 20 s on 16 vCPUs (Intel Xeon).", "r²SCAN single point with band energies (8 atoms, 120 k-points, bands at 210 k-points): 6 s on 16 vCPUs (AMD EPYC).", "r²SCAN single point with band energies (8 atoms, 120 k-points, bands at 10 k-points): 30 s on 4 vCPUs (Intel Xeon).", "Together these used 30 vCPU-minutes."]}}